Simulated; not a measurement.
{"formula": "Na3AlF6", "space_group": "P2_1/c", "property": "relaxed structure and ground state", "method": {"name": "BEEF-vdW", "program": "VASP 6.6.1", "in_general": "The crystal is relaxed with density functional theory in VASP, a plane-wave PAW code, using BEEF-vdW, a nonlocal van der Waals functional that was trained on molecules, solids and surfaces, with spin. DFT starts from a learned potential's guess (PET-MAD or PET-OMat) where that lies near the starting structure, and from the starting structure too where the guess goes far. A few collinear magnetic orders are tried wherever a moment survives, and the relaxation keeps the starting symmetry unless such an order lowers it. All this is at 0 K, for perfectly ordered crystals, without zero-point energy, spin–orbit coupling or a Hubbard U. VASP gives the energies, forces and stresses, and our own optimiser moves the atoms and the cell, with the stress corrected for the finite cutoff."}, "structure": {"cell": {"a": 5.5, "b": 5.708, "c": 9.642, "beta": 124.6}, "sites": [["Na", "2a", 0, 0, 0], ["Na", "4e", 0.2316, 0.0549, 0.7467], ["Al", "2d", 0.5, 0, 0.5], ["F", "4e", 0.1789, 0.1737, 0.451], ["F", "4e", 0.271, 0.7319, 0.4336], ["F", "4e", 0.3918, 0.0483, 0.2824]], "relaxed_in": "BEEF-vdW", "starting_structure": "a measured one from the Crystallography Open Database", "before_relaxation": {"space_group": "P2_1/c", "cell": {"a": 5.405, "b": 5.593, "c": 9.448, "beta": 124.71}, "sites": [["Na", "2a", 0, 0, 0], ["Na", "4e", 0.2344, 0.052, 0.7482], ["Al", "2d", 0.5, 0, 0.5], ["F", "4e", 0.1785, 0.1765, 0.453], ["F", "4e", 0.2715, 0.7285, 0.4362], ["F", "4e", 0.3848, 0.0436, 0.2818]]}}, "values": {"volume_Å3_per_atom": 12.46, "density_g_per_cm3": 2.8, "formation_energy_eV_per_atom": -3.262, "band_gap_eV": 6.89, "least_direct_gap_eV": 6.94, "magnetic_order": "none"}, "measured": ["Measured at an unlisted temperature: a = 5.405 Å, b = 5.593 Å, c = 9.448 Å and β = 124.71° (Ross et al., Journal of Solid State Chemistry, 2003; COD 9012281). The relaxed volume is 6.1% larger. In the measured cell, the relaxed fractional coordinates put every atom within 0.05 Å of its measured place."], "notes_on_the_results": {"notes": ["Relaxed Na₃AlF₆: space group P2_1/c, 20 atoms in the primitive cell, 12.46 Å³ per atom, 2.80 g/cm³", "Neighbours: Na1 has 6 F (2 at 2.28 and 4 at 2.34 Å) [NaF₆ octahedron, angles 86 to 94°]. Na2 has 8 F at 2.32 to 2.90 Å [1 more F at 3.33 Å]. Al has 6 F (2 at 1.84 and 4 at 1.85 Å) [AlF₆ octahedron]. F1 has 1 Al at 1.84 Å and 4 Na (2 at 2.28 to 2.36 and 2 at 2.65 to 2.78 Å). F2 has 1 Al at 1.85 Å and 4 Na (3 at 2.34 to 2.59 and 1 at 2.90 Å). F3 has 1 Al at 1.85 Å and 3 Na (1 at 2.32, 1 at 2.34 and 1 at 2.38 Å). The shortest Na–Na distance is 3.21 Å and Na–Al 3.24 Å.", "Formation energy: −3.262 eV per atom, from bcc Na (space group Im-3m), fcc Al (space group Fm-3m) and F₂ molecules.", "Magnetism: no moments survive from a start with parallel spins.", "Band gap (BEEF-vdW): 6.89 eV, indirect, from the zone-boundary point k = (0.5, 0, 0) to Γ. The least direct gap is 6.94 eV, at Γ. Here k is in the reciprocal axes of the conventional cell."]}, "run_times": {"this_calculation": ["VASP, BEEF-vdW single point, 2 runs (20 atoms): 37 s (24 k-points, spin-polarised, light settings) and 86 s (90 k-points) on 32 vCPUs.", "The learned potential PET-OMat, finite-difference Hessian to precondition DFT's relaxation (20 atoms): 10 s on 4 vCPUs (AMD EPYC).", "VASP, BEEF-vdW relaxation (20 atoms, 24 k-points, 3 steps): 1.8 min on 32 vCPUs (AMD EPYC).", "VASP, BEEF-vdW single point with band energies (20 atoms, 36 k-points, bands at 117 k-points): 2.0 min on 32 vCPUs (Intel Xeon).", "Together these used 3.1 vCPU-hours."]}}